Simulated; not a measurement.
{"capacitor": "A film of tetragonal (P4mm) BaTiO₃ (001), 16 cation planes thick, ending in TiO₂ below and BaO above, at the polar bulk's lattice, between Fe(001) electrodes", "model": "It's a periodic stack at 0 K, which starts as one domain with abrupt, coherent interfaces, though the search may move their outermost anions. One slab of the electrode joins the film's top to the next image's bottom, which shorts the capacitor. The cell's area is 15.7 Å², each plane has 1 of the film's cations, and the electrodes are strained onto it. All but three planes at each face of the film move sideways as one, so in its middle the octahedra can't tilt, nor the film polarise in its plane. Each electrode is centred on the fourfold axis of a simple perovskite's cell, and the stack is held to whatever symmetry it has.", "method": "Plane-wave PAW DFT in VASP 6.6.1 at 520 eV, with 9 irreducible k-points, Gaussian smearing of 0.15 eV and collinear spin. For each face the learned potential PET-MAD proposed structures, from the registries that keep a simple perovskite's fourfold axis, at one orientation of the electrode. Where it found several low ones, they were ranked by three DFT steps each, in a film of 9 cation planes whose middle was held as in the bulk. PET-MAD has no spin, without which bcc Fe is unstable, so it was shown Cr in place of Fe. The whole stack's atoms and its third cell vector were then relaxed in r²SCAN+rVV10, with PET-MAD proposing the steps. Every other method is a single point on that structure. A barrier is the distance from the Fermi level to the film's band edge, extrapolated to its outermost cations along the straight line of the electrostatic potential at its middle's atoms, whose slope is the field. In a polar (001) fluorite that line is fitted with a tail from each face, which falls to 31% a plane, so its field is the one that the middle would have without the faces' distortions. r²SCAN+rVV10's edges are those of a crystal that repeats the film's middle, on a Γ-centred mesh and without spin–orbit coupling. Each other method's edges are those, moved by its difference from r²SCAN+rVV10 in the bulk. r²SCAN+rVV10, PBEsol, LDA and RPBE, whose gaps are too small, are each self-consistent in the whole stack. The values with HSE06's edges keep r²SCAN+rVV10's potential and Fermi level in the stack. The polarisation is the Berry phase of the crystal that repeats the middle, and the displacement field adds the electrons' response to the film's field, by PBEsol's optical permittivity. A layer's offset is null where it lacks a fifth or more of the bulk's anions. A contact is a pair within 1.2 times the sum of its covalent radii, and isn't a bond where anions lie between two metals.", "known_errors": "These ideal interfaces miss our marks against measured ones, which are rough, oxidised and full of defects. Our 52 barriers with HSE06's edges are a mean of 0.6 eV (28%) off, counting three that we couldn't calculate as wholly wrong, and their changes between electrodes 0.47 eV (94%), with 71% of signs right. In GaN the Fermi level always came out too near the valence band, by up to 1.2 eV. In our own tests, HSE06 in the whole stack differed from its edges alone by a mean of 0.15 eV, and by up to 0.7 (25%). An electrode twice as thick moved two stacks' barriers by up to 0.07 eV (3%), and Quantum ESPRESSO matched VASP's PBEsol barriers to a mean of 0.01 eV (under 1%). The barriers' changes on switching also miss our mark. Eight are a mean of 0.7 eV (130%) from measured ones, which is worse than guessing no change. SrRuO₃'s screening length on BaTiO₃ is 2.1 and 3.4 times two measured ones. An electrode twice as thick moved two stacks' changes by 0.05 eV (14 and 10%). Faces of nearly the same energy can have very different barriers, and the search can miss a lower one. Between HfO₂, Hf₀.₅Zr₀.₅O₂ and ZrO₂ on one electrode, beyond the usual shift between those films, 30% of the barriers differed by over 0.25 eV (14% of their mean), and the worst by 2.5 eV, which can reverse the change on switching. So such a difference may come from the face that was found, and not from the film or electrode.", "numerical_checks": {"polarised_upwards": "The relaxation took 21 DFT points, and left a largest force of 0.026 eV/Å. A finer k-mesh moves PBEsol's barriers by up to 0.074 eV (4.1% of its gap), and the voltage across the film from 0.049 to 0.064 V (by 32%).", "polarised_downwards": "The relaxation took 18 DFT points, and left a largest force of 0.026 eV/Å. A finer k-mesh moves PBEsol's barriers by up to 0.074 eV (4.0% of its gap), and the voltage across the film from -0.002 to 0.013 V."}, "doubts": ["Some of these results are doubtful; see the notes after them."], "the_film's_bulk": {"lattice": "stress-free", "atoms_in_its_cell": 5, "that_cell's_r²SCAN+rVV10_edges_A": [3.965, 3.965, 4.061], "angles_deg": [90.0, 90.0, 90.0], "gaps_eV": {"r²SCAN+rVV10": 2.23, "PBEsol": 1.83, "LDA": 1.78, "RPBE": 1.91, "TASK": 2.62, "HSE06": 3.33}, "the_polar_phase's_r²SCAN+rVV10_polarisation_across_the_film_uC_per_cm2": 34.4, "its_PBEsol_optical_permittivity": 5.65}, "the_electrodes": {"crystal": "bcc Fe", "face": "Fe(001)", "r²SCAN+rVV10_bulk_a_b_c_A": [2.857, 2.857, 2.857], "principal_strains_to_fit_the_film_percent": [-1.9, -1.9], "atomic_planes": 7, "atoms_in_its_first_plane": {"Fe": 2}}, "polarised_upwards": {"outcome": "Its polarisation reversed.", "between_the_outermost_cation_planes_A": 30.24, "r²SCAN+rVV10_in_the_middle": {"upward_polarisation_of_its_structure_at_no_field_uC_per_cm2": -32.7, "upward_displacement_field_uC_per_cm2": -32.7, "strain_across_the_film_percent": -0.2}, "r²SCAN+rVV10_cation_planes_from_the_bottom": {"height_A": [0.0, 2.0, 3.96, 6.04, 7.99, 10.08, 12.04, 14.13, 16.09, 18.18, 20.14, 22.24, 24.2, 26.29, 28.29, 30.24], "cations'_offset_above_their_layer's_anions_A": [-0.05, -0.11, -0.11, -0.1, -0.13, -0.11, -0.13, -0.12, -0.14, -0.12, -0.14, -0.13, -0.14, -0.15, -0.11, -0.31], "that_offset_in_the_bulk_A": [0.14, 0.13, 0.14, 0.13, 0.14, 0.13, 0.14, 0.13, 0.14, 0.13, 0.14, 0.13, 0.14, 0.13, 0.14, 0.13], "states_at_the_Fermi_level_per_eV_and_cation": [0.19, 0.0028, 0.068, 0.0013, 0.12, 0.0014, 0.11, 0.0013, 0.088, 0.001, 0.073, 0.00094, 0.073, 0.0016, 0.18, 0.018], "cations'_mean_Bader_charge_e": [1.94, 1.57, 2.28, 1.56, 2.29, 1.56, 2.29, 1.56, 2.29, 1.56, 2.28, 1.56, 2.28, 1.56, 2.27, 1.45]}, "r²SCAN+rVV10_interfaces": {"bottom": {"outermost_cations_to_the_electrode's_first_plane_A": 1.88, "that_plane's_buckling_A": 0.0, "outermost_non-metals'_heights_beyond_those_cations_A": {"O": [-0.05, -0.05]}, "contacts_from_the_film_to_the_electrode": [{"pair": "O–Fe", "per_nm2": 12.7, "shortest_and_mean_A": [1.93, 1.93]}, {"pair": "Ti–Fe", "per_nm2": 31.8, "shortest_and_mean_A": [2.73, 2.85]}], "Bader_charge_of_the_electrode's_nearer_half_e_per_nm2": 2.23, "outermost_non-metals'_mean_Bader_charges_e": {"O": -1.27}, "mean_moment_in_the_electrode's_first_plane_muB": 2.92, "search": "PET-MAD relaxed 4 structures, and DFT tried 2. In J/m² over the chosen one, as the mean of both polarities, they had 0.00, 2.39 in r²SCAN+rVV10, roughly, and 0.00, 3.48 on PET-MAD."}, "top": {"outermost_cations_to_the_electrode's_first_plane_A": 2.51, "that_plane's_buckling_A": 0.55, "outermost_non-metals'_heights_beyond_those_cations_A": {"O": [0.31]}, "contacts_from_the_film_to_the_electrode": [{"pair": "O–Fe", "per_nm2": 6.4, "shortest_and_mean_A": [1.93, 1.93]}, {"pair": "Ba–Fe", "per_nm2": 31.8, "shortest_and_mean_A": [2.78, 3.42]}], "Bader_charge_of_the_electrode's_nearer_half_e_per_nm2": 1.3, "outermost_non-metals'_mean_Bader_charges_e": {"O": -1.33}, "mean_moment_in_the_electrode's_first_plane_muB": 3.0, "search": "PET-MAD relaxed 4 structures, and DFT tried 2. In J/m² over the chosen one, as the mean of both polarities, they had 0.00, 0.70 in r²SCAN+rVV10, roughly, and 0.00, 0.79 on PET-MAD."}}, "r²SCAN+rVV10_structure": {"formula": "Ti8O24Ba8Fe14", "cell_A": [[3.965, 0.0, 0.0], [0.0, 3.965, 0.0], [0.0, 1.983, 43.488]]}}, "polarised_downwards": {"outcome": "It stays polar, with 94% of the bulk's polarisation across its middle.", "between_the_outermost_cation_planes_A": 30.22, "upward_field_in_the_film_MV_per_cm": {"PBEsol": 0.0, "LDA": 0.0, "RPBE": 0.0}, "r²SCAN+rVV10_in_the_middle": {"upward_polarisation_of_its_structure_at_no_field_uC_per_cm2": -32.2, "upward_displacement_field_uC_per_cm2": -32.3, "strain_across_the_film_percent": -0.3}, "r²SCAN+rVV10_cation_planes_from_the_bottom": {"height_A": [0.0, 1.99, 3.96, 6.03, 7.99, 10.07, 12.02, 14.11, 16.07, 18.16, 20.12, 22.21, 24.18, 26.26, 28.25, 30.22], "cations'_offset_above_their_layer's_anions_A": [-0.05, -0.1, -0.11, -0.1, -0.12, -0.11, -0.13, -0.11, -0.13, -0.12, -0.14, -0.13, -0.14, -0.15, -0.12, -0.31], "that_offset_in_the_bulk_A": [-0.14, -0.13, -0.14, -0.13, -0.14, -0.13, -0.14, -0.13, -0.14, -0.13, -0.14, -0.13, -0.14, -0.13, -0.14, -0.13], "states_at_the_Fermi_level_per_eV_and_cation": [0.19, 0.0027, 0.059, 0.0011, 0.1, 0.0013, 0.099, 0.0013, 0.097, 0.0012, 0.088, 0.0011, 0.085, 0.0019, 0.21, 0.018], "cations'_mean_Bader_charge_e": [1.94, 1.57, 2.28, 1.56, 2.29, 1.56, 2.29, 1.56, 2.29, 1.56, 2.29, 1.56, 2.28, 1.56, 2.27, 1.45]}, "r²SCAN+rVV10_interfaces": {"bottom": {"outermost_cations_to_the_electrode's_first_plane_A": 1.88, "that_plane's_buckling_A": 0.0, "outermost_non-metals'_heights_beyond_those_cations_A": {"O": [-0.05, -0.05]}, "contacts_from_the_film_to_the_electrode": [{"pair": "O–Fe", "per_nm2": 12.7, "shortest_and_mean_A": [1.93, 1.93]}, {"pair": "Ti–Fe", "per_nm2": 31.8, "shortest_and_mean_A": [2.73, 2.84]}], "Bader_charge_of_the_electrode's_nearer_half_e_per_nm2": 2.23, "outermost_non-metals'_mean_Bader_charges_e": {"O": -1.27}, "mean_moment_in_the_electrode's_first_plane_muB": 2.92, "search": "PET-MAD relaxed 4 structures, and DFT tried 2. In J/m² over the chosen one, as the mean of both polarities, they had 0.00, 2.39 in r²SCAN+rVV10, roughly, and 0.00, 3.48 on PET-MAD."}, "top": {"outermost_cations_to_the_electrode's_first_plane_A": 2.51, "that_plane's_buckling_A": 0.54, "outermost_non-metals'_heights_beyond_those_cations_A": {"O": [0.31]}, "contacts_from_the_film_to_the_electrode": [{"pair": "O–Fe", "per_nm2": 6.4, "shortest_and_mean_A": [1.93, 1.93]}, {"pair": "Ba–Fe", "per_nm2": 31.8, "shortest_and_mean_A": [2.79, 3.43]}], "Bader_charge_of_the_electrode's_nearer_half_e_per_nm2": 1.3, "outermost_non-metals'_mean_Bader_charges_e": {"O": -1.33}, "mean_moment_in_the_electrode's_first_plane_muB": 3.0, "search": "PET-MAD relaxed 4 structures, and DFT tried 2. In J/m² over the chosen one, as the mean of both polarities, they had 0.00, 0.70 in r²SCAN+rVV10, roughly, and 0.00, 0.79 on PET-MAD."}}, "r²SCAN+rVV10_structure": {"formula": "Ba8O24Ti8Fe14", "cell_A": [[3.965, 0.0, 0.0], [0.0, 3.965, 0.0], [0.0, -1.983, 43.479]]}}, "notes_on_the_results": {"doubts": ["With the film polarised upwards, it didn't keep its starting state throughout. Its polarisation reversed.", "With the film polarised upwards, in r²SCAN+rVV10 a band edge at a face is past the Fermi level, so carriers have spilled into the film and fill its middle. ", "With the film polarised downwards, in r²SCAN+rVV10 a band edge at a face is past the Fermi level, so carriers have spilled into the film and fill its middle. "]}, "run_times": ["r²SCAN+rVV10 relaxation of the film's bulk crystal in VASP (5 atoms): 494 s on 32 vCPUs (AMD EPYC).", "r²SCAN+rVV10, PBEsol, LDA, RPBE, TASK band edges of the film's bulk crystal in VASP (5 atoms): 51 s on 32 vCPUs (AMD EPYC).", "HSE06 band edges of the film's bulk crystal in VASP (5 atoms): 881 s on 32 vCPUs (AMD EPYC).", "r²SCAN+rVV10 Berry phases and PBEsol optical permittivity of the film's bulk crystal in VASP (5 atoms): 1,003 s on 32 vCPUs (AMD EPYC).", "r²SCAN+rVV10 relaxation of an electrode's bulk crystal in VASP (2 atoms): 257 s on 16 vCPUs (AMD EPYC).", "search for an interface's structure with the learned potential PET-MAD, 4 runs (31 to 32 atoms): 52 to 63 s each on 8 vCPUs (AMD EPYC).", "first relaxation of a capacitor with the learned potential PET-MAD, 6 runs (36 to 54 atoms): 15 to 18 s each on 8 vCPUs (AMD EPYC).", "r²SCAN+rVV10 relaxation of a capacitor in VASP, with steps from PET-MAD, 8 runs (36 to 54 atoms): 1,227 to 11,317 s each on 32 vCPUs (AMD EPYC, Intel Xeon).", "r²SCAN+rVV10 single point of a capacitor in VASP, with Bader charges by critic2, 2 runs (54 atoms): 2,026 to 2,198 s each on 32 vCPUs (AMD EPYC, Intel Xeon).", "PBEsol, LDA, RPBE single points of a capacitor in VASP, 2 runs (54 atoms): 1,654 to 1,886 s each on 32 vCPUs (AMD EPYC).", "PBEsol single point of a capacitor in VASP, 2 runs (54 atoms): 1,473 to 1,754 s each on 32 vCPUs (AMD EPYC).", "single points of a capacitor in VASP, with no result, 2 runs: 2,005 to 2,734 s each on 32 vCPUs (AMD EPYC).", "r²SCAN+rVV10 band edges and Berry phase of a crystal that repeats the film's middle in VASP, 2 runs (5 atoms): 103 to 117 s each on 32 vCPUs (AMD EPYC)."]}